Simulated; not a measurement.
{"formula": "C20H16N2O", "space_group": "P-1", "property": "effective masses", "method": {"name": "r²SCAN+rVV10 without spin–orbit coupling or phonons, as the bare bands' conductivity masses, averaged over each edge's carriers at 300 K", "program": "The DFT code and BoltzTraP2 26.3.1"}, "notes": ["A carrier's mass is the harmonic mean over directions.", "The distance to the next band is the least at one k-point, among the states within 0.1 eV of the edge.", "A density-of-states mass gives the effective density of states at 300 K, and can lie under the conductivity mass where a band isn't parabolic.", "Values are capped at 50 mₑ. A heavier mass is only rough, and the interpolation's noise can make it far too light.", "Coordinates of k are in the reciprocal axes of the conventional cell.", "The remaining notes are on the crystal's structure and ground state.", "In a crystal of molecules, the gap in r²SCAN+rVV10 was typically 35 to 45% narrower than by G₀W₀ in our tests."], "values": {"electron_mass_mₑ": 16, "electron_masses_by_direction_mₑ": {"at 20° from [01−1]": 9.1, "at 9° from [011]": 15, "at 4° from the normal to the bc plane": "over 50"}, "electron_density_of_states_mass_mₑ": 11, "effective_density_of_conduction_states_at_300_K_per_cm3": 8.6e+20, "conduction_bottom_at": "zone-boundary point k = (0.5, 0, 0)", "distance_to_the_next_conduction_band_eV": 0.19, "hole_mass_mₑ": 7.7, "hole_masses_by_direction_mₑ": {"at 8° from the normal to the ac plane": 5.8, "at 11° from a": 7.5, "at 4° from c": 12}, "hole_density_of_states_mass_mₑ": 6.3, "effective_density_of_valence_states_at_300_K_per_cm3": 4e+20, "valence_top_at": "zone-boundary point k = (0.5, −0.5, 0)", "distance_to_the_next_valence_band_eV": 0.02}, "structure": {"cell": {"a": 7.744, "b": 7.655, "c": 12.756, "alpha": 104.8, "beta": 101.93, "gamma": 91.02}, "sites": [["C", "2i", 0.0195, 0.2452, 0.4044], ["C", "2i", 0.0176, 0.736, 0.4885], ["C", "2i", 0.1102, 0.2167, 0.5938], ["C", "2i", 0.1283, 0.7253, 0.965], ["C", "2i", 0.1824, 0.1821, 0.3838], ["C", "2i", 0.161, 0.8888, 0.9441], ["C", "2i", 0.1835, 0.6718, 0.4704], ["C", "2i", 0.2287, 0.6433, 0.3594], ["C", "2i", 0.213, 0.6923, 0.0658], ["C", "2i", 0.2378, 0.2337, 0.8953], ["C", "2i", 0.247, 0.6585, 0.6598], ["C", "2i", 0.2671, 0.1529, 0.5713], ["C", "2i", 0.2806, 0.0239, 0.0222], ["C", "2i", 0.3037, 0.1366, 0.4657], ["C", "2i", 0.2991, 0.6361, 0.5584], ["C", "2i", 0.3201, 0.1943, 0.0027], ["C", "2i", 0.3321, 0.8214, 0.1434], ["C", "2i", 0.3693, 0.9893, 0.1236], ["C", "2i", 0.4391, 0.3157, 0.0842], ["C", "2i", 0.479, 0.7344, 0.8192], ["H", "2i", 0.0384, 0.6219, 0.9025], ["H", "2i", 0.0835, 0.2299, 0.6754], ["H", "2i", 0.0965, 0.9112, 0.8654], ["H", "2i", 0.1398, 0.5345, 0.2983], ["H", "2i", 0.0934, 0.2236, 0.8816], ["H", "2i", 0.209, 0.1703, 0.3021], ["H", "2i", 0.1866, 0.5634, 0.0821], ["H", "2i", 0.2121, 0.7654, 0.3301], ["H", "2i", 0.273, 0.1336, 0.8263], ["H", "2i", 0.2812, 0.3685, 0.8929], ["H", "2i", 0.3648, 0.6066, 0.3621], ["H", "2i", 0.3615, 0.1125, 0.6348], ["H", "2i", 0.4016, 0.7959, 0.2203], ["H", "2i", 0.4285, 0.0886, 0.4483], ["H", "2i", 0.4287, 0.5904, 0.5514], ["H", "2i", 0.4766, 0.4471, 0.0752], ["O", "2i", 0.3589, 0.6062, 0.7448], ["N", "2i", 0.0966, 0.7128, 0.68], ["N", "2i", 0.4911, 0.1116, 0.2021]], "relaxed_in": "r²SCAN+rVV10", "starting_structure": "a measured one from the Crystallography Open Database"}, "ground_state": {"method": "r²SCAN+rVV10", "program": "dft", "energy_above_hull_meV_per_atom": 170, "magnetic_order": "none"}, "notes_on_the_results": {"notes": ["Electrons, whose edge lies at the zone-boundary point k = (0.5, 0, 0): 9.12 mₑ at 20° from [01−1], 15.1 at 9° from [011] and 100 at 4° from the normal to the bc plane, with a harmonic mean of 16.1. Their density-of-states mass, with all bands and valleys, is 10.6 mₑ. At the edge's own wavevector, the next band lies 0.29 eV higher. Among the states within 0.1 eV of the edge, that vertical distance falls to about 0.19 eV.", "The remaining notes are on the crystal's structure and ground state.", "Its volume ends 6% smaller than in the measured structure from which it began. The calculation leaves out thermal and zero-point expansion."], "on_the_method": {"known_error": "We have no test on crystals of molecules or on bands as narrow as its electrons' and holes', whose masses depend strongly on the functional, and whose real carriers often hop as small polarons."}}, "run_times": {"this_property": ["r²SCAN+rVV10 single point with band energies, 5 runs (78 atoms, 18 k-points): from 22 s (bands at 46 k-points) to 1.9 min (bands at 294 k-points) on 16 vCPUs, summing to 4.7 min.", "BoltzTraP2, band interpolation and Boltzmann transport (78 atoms, 9 bands, 398 irreducible k-points): 7 s on 4 vCPUs (Intel Xeon).", "Together these used 76 vCPU-minutes."]}}